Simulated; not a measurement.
{"material": "amorphous Y₂Zn₂O₅ on GaN", "family": "amorphous insulators on GaN and silicon carbide", "design": {"channel": "GaN", "host": "Zn", "guest": "Y", "share": 0.5, "nitrogen": 0}, "what": "one periodic stack of amorphous Y₂Zn₂O₅ and GaN(0001), with two interfaces", "formula": "Ga120Y26Zn26H18N120O74", "method": "Quenched from the melt with the learned potential PET-MAD, and partly relaxed in r²SCAN with the channel's inner planes held. The barriers use this stack's line-up, HSE06 edges for the channel, and dielectric-dependent PBE0 edges for the vibrating glass. The channel is two mirrored halves, whose backs are capped with hydrogen and face each other across a gap.", "check_against_measurements": {"summary": "Barriers for holes were compared with 18 photoemission values from three groups, mostly of simple oxides on GaN. A change of insulator within one group's values was 0.63 eV off, against 1.03 eV for predicting no change, but among the metal oxides alone it was hardly better than predicting no change. Barriers for electrons failed the same check (1.6 eV off, no better than no change), and oxynitrides, the interface's own dipole and the other properties are unchecked.", "properties": {"barrier for holes": {"bar": "missed, with an error in a change of 0.63 eV, where 0.5 was allowed and predicting no change gives 1.03", "least_change_taken_as_resolved": "0.65 eV"}}, "failed": {"barrier for electrons": "an error in a change of 1.63 eV, against a bar of 0.50 and 1.60 for predicting no change"}}, "known_limit": "Against 12 measured cases on GaN and SiC, ten of this method's conduction edges were within about 0.8 eV, as often high as low. MgO's was about 3 eV too low, and that of an oxide of Al and Ti 1.5 eV too high. So a change in the barrier for electrons between insulators was no better than predicting none.", "caveats": ["By our own rule, a cell is partly crystallised if its cations' strongest Bragg peak is over half a perfect crystal's. Glassy ones have 0.15 to 0.4 of it, and some lie between.", "The hybrid's gaps of these glasses can miss those of real films by about 2 eV either way. Silica's is 9.9 eV against a measured 8.9 (Afanas'ev and Stesmans, 2000), and MgO's barriers on GaN are 2.3 eV for holes and 0.1 for electrons, against a measured 1.2 and 2.8 (Supardan and colleagues, 2019)."], "against_photoemission": "This very pair wasn't compared. In the check's ZnO on GaN, the barrier for holes is 0.71 eV below one group's measured value. This design may miss by another amount.", "quench_ps": 13.8, "partly_crystallised": false, "strongest_bragg_peak_of_the_cations": 0.237, "barriers_ev": {"electrons": 0.969, "holes": 0.412}, "r2scan_gap_at_one_k_point_ev": 1.963, "largest_force_left_ev_angstrom": 0.667, "structure_from_learned_potential": {"lattice_angstrom": [[9.567, 5.524, 0.0], [-9.567, 5.524, 0.0], [0.0, 0.0, 47.298]], "sites_fractional": [["Ga", 0.0025, 0.4976, 0.5915], ["Ga", 0.1701, 0.831, 0.5927], ["Ga", 0.002, 0.9999, 0.5856], ["Ga", 0.1712, 0.3362, 0.5946], ["Ga", 0.3424, 0.6687, 0.5925], ["Ga", 0.3334, 0.1616, 0.5927], ["Ga", 0.5017, 0.5026, 0.5932], ["Ga", 0.6723, 0.837, 0.5949], ["Ga", 0.504, 0.0019, 0.595], ["Ga", 0.6674, 0.3303, 0.593], ["Ga", 0.8325, 0.6624, 0.5948], ["Ga", 0.8394, 0.1696, 0.5938], ["N", 0.1717, 0.6653, 0.5793], ["N", 0.3364, 0.9975, 0.5794], ["N", 0.169, 0.1681, 0.5795], ["N", 0.336, 0.4997, 0.5793], ["N", 0.507, 0.8372, 0.5801], ["N", 0.5005, 0.3334, 0.5803], ["N", 0.6697, 0.6688, 0.5803], ["N", 0.8358, 0.0013, 0.5793], ["N", 0.6704, 0.166, 0.5798], ["N", 0.8344, 0.4988, 0.5797], ["N", 0.0001, 0.8304, 0.5802], ["N", 0.0051, 0.3326, 0.5791], ["Ga", 0.1677, 0.6662, 0.5382], ["Ga", 0.3345, 0.9996, 0.5384], ["Ga", 0.1689, 0.1692, 0.5376], ["Ga", 0.3336, 0.5001, 0.5383], ["Ga", 0.501, 0.8343, 0.5388], ["Ga", 0.5006, 0.3339, 0.5386], ["Ga", 0.667, 0.6672, 0.5389], ["Ga", 0.8313, 0.0, 0.5376], ["Ga", 0.6667, 0.1662, 0.5387], ["Ga", 0.8331, 0.4996, 0.5384], ["Ga", 0.9997, 0.8307, 0.5377], ["Ga", 0.0007, 0.3329, 0.5383], ["N", 0.0, 0.5, 0.5248], ["N", 0.1667, 0.8333, 0.5248], ["N", 0.0, 0.0, 0.5248], ["N", 0.1667, 0.3333, 0.5248], ["N", 0.3333, 0.6667, 0.5248], ["N", 0.3333, 0.1667, 0.5248], ["N", 0.5, 0.5, 0.5248], ["N", 0.6667, 0.8333, 0.5248], ["N", 0.5, 0.0, 0.5248], ["N", 0.6667, 0.3333, 0.5248], ["N", 0.8333, 0.6667, 0.5248], ["N", 0.8333, 0.1667, 0.5248], ["Ga", 0.0, 0.5, 0.4834], ["Ga", 0.1667, 0.8333, 0.4834], ["Ga", 0.0, 0.0, 0.4834], ["Ga", 0.1667, 0.3333, 0.4834], ["Ga", 0.3333, 0.6667, 0.4834], ["Ga", 0.3333, 0.1667, 0.4834], ["Ga", 0.5, 0.5, 0.4834], ["Ga", 0.6667, 0.8333, 0.4834], ["Ga", 0.5, 0.0, 0.4834], ["Ga", 0.6667, 0.3333, 0.4834], ["Ga", 0.8333, 0.6667, 0.4834], ["Ga", 0.8333, 0.1667, 0.4834], ["N", 0.1667, 0.6667, 0.4699], ["N", 0.3333, 1.0, 0.4699], ["N", 0.1667, 0.1667, 0.4699], ["N", 0.3333, 0.5, 0.4699], ["N", 0.5, 0.8333, 0.4699], ["N", 0.5, 0.3333, 0.4699], ["N", 0.6667, 0.6667, 0.4699], ["N", 0.8333, 1.0, 0.4699], ["N", 0.6667, 0.1667, 0.4699], ["N", 0.8333, 0.5, 0.4699], ["N", 0.0, 0.8333, 0.4699], ["N", 1.0, 0.3333, 0.4699], ["Ga", 0.1667, 0.6667, 0.4285], ["Ga", 0.3333, 1.0, 0.4285], ["Ga", 0.1667, 0.1667, 0.4285], ["Ga", 0.3333, 0.5, 0.4285], ["Ga", 0.5, 0.8333, 0.4285], ["Ga", 0.5, 0.3333, 0.4285], ["Ga", 0.6667, 0.6667, 0.4285], ["Ga", 0.8333, 1.0, 0.4285], ["Ga", 0.6667, 0.1667, 0.4285], ["Ga", 0.8333, 0.5, 0.4285], ["Ga", 0.0, 0.8333, 0.4285], ["Ga", 1.0, 0.3333, 0.4285], ["N", 0.0, 0.5, 0.4149], ["N", 0.1667, 0.8333, 0.4149], ["N", 0.0, 0.0, 0.4149], ["N", 0.1667, 0.3333, 0.4149], ["N", 0.3333, 0.6667, 0.4149], ["N", 0.3333, 0.1667, 0.4149], ["N", 0.5, 0.5, 0.4149], ["N", 0.6667, 0.8333, 0.4149], ["N", 0.5, 0.0, 0.4149], ["N", 0.6667, 0.3333, 0.4149], ["N", 0.8333, 0.6667, 0.4149], ["N", 0.8333, 0.1667, 0.4149], ["Ga", 0.0, 0.5, 0.3736], ["Ga", 0.1667, 0.8333, 0.3736], ["Ga", 0.0, 0.0, 0.3736], ["Ga", 0.1667, 0.3333, 0.3736], ["Ga", 0.3333, 0.6667, 0.3736], ["Ga", 0.3333, 0.1667, 0.3736], ["Ga", 0.5, 0.5, 0.3736], ["Ga", 0.6667, 0.8333, 0.3736], ["Ga", 0.5, 0.0, 0.3736], ["Ga", 0.6667, 0.3333, 0.3736], ["Ga", 0.8333, 0.6667, 0.3736], ["Ga", 0.8333, 0.1667, 0.3736], ["N", 0.1667, 0.6667, 0.36], ["N", 0.3333, 1.0, 0.36], ["N", 0.1667, 0.1667, 0.36], ["N", 0.3333, 0.5, 0.36], ["N", 0.5, 0.8333, 0.36], ["N", 0.5, 0.3333, 0.36], ["N", 0.6667, 0.6667, 0.36], ["N", 0.8333, 1.0, 0.36], ["N", 0.6667, 0.1667, 0.36], ["N", 0.8333, 0.5, 0.36], ["N", 0.0, 0.8333, 0.36], ["N", 1.0, 0.3333, 0.36], ["H", 0.3333, 1.0, 0.3385], ["H", 0.1667, 0.1667, 0.3385], ["H", 0.3333, 0.5, 0.3385], ["H", 0.5, 0.8333, 0.3385], ["H", 0.6667, 0.6667, 0.3385], ["H", 0.6667, 0.1667, 0.3385], ["H", 0.8333, 0.5, 0.3385], ["H", 0.0, 0.8333, 0.3385], ["H", 1.0, 0.3333, 0.3385], ["Ga", 0.0016, 0.4937, 0.9976], ["Ga", 0.1637, 0.8305, 0.9985], ["Ga", 0.0008, 0.0028, 0.001], ["Ga", 0.1733, 0.3381, 0.0006], ["Ga", 0.3334, 0.6671, 0.9987], ["Ga", 0.3317, 0.1646, 0.0081], ["Ga", 0.4985, 0.4993, 0.9975], ["Ga", 0.6666, 0.8332, 0.0068], ["Ga", 0.4997, 0.0012, 0.9979], ["Ga", 0.6647, 0.3333, 0.0005], ["Ga", 0.8387, 0.6682, 0.9968], ["Ga", 0.8299, 0.1652, 0.0002], ["N", 0.1654, 0.6647, 0.0125], ["N", 0.3326, 0.997, 0.0136], ["N", 0.1674, 0.1683, 0.0151], ["N", 0.3392, 0.5053, 0.0138], ["N", 0.5, 0.8359, 0.0133], ["N", 0.4984, 0.3348, 0.0139], ["N", 0.6682, 0.6646, 0.0119], ["N", 0.8327, 0.9998, 0.0147], ["N", 0.6632, 0.1659, 0.0136], ["N", 0.8343, 0.4999, 0.0124], ["N", 0.0, 0.8343, 0.0133], ["N", 0.0006, 0.3289, 0.0137], ["Ga", 0.1658, 0.6656, 0.054], ["Ga", 0.3331, 0.9972, 0.0554], ["Ga", 0.1652, 0.1673, 0.0562], ["Ga", 0.3345, 0.5011, 0.0546], ["Ga", 0.4981, 0.8335, 0.0552], ["Ga", 0.5018, 0.3355, 0.0557], ["Ga", 0.6675, 0.6645, 0.0547], ["Ga", 0.8346, 0.0016, 0.0559], ["Ga", 0.6662, 0.1664, 0.0546], ["Ga", 0.8348, 0.5007, 0.0539], ["Ga", 0.9999, 0.8327, 0.0543], ["Ga", 0.0001, 0.3335, 0.0546], ["N", 0.0, 0.5, 0.0684], ["N", 0.1667, 0.8333, 0.0684], ["N", 0.0, 0.0, 0.0684], ["N", 0.1667, 0.3333, 0.0684], ["N", 0.3333, 0.6667, 0.0684], ["N", 0.3333, 0.1667, 0.0684], ["N", 0.5, 0.5, 0.0684], ["N", 0.6667, 0.8333, 0.0684], ["N", 0.5, 0.0, 0.0684], ["N", 0.6667, 0.3333, 0.0684], ["N", 0.8333, 0.6667, 0.0684], ["N", 0.8333, 0.1667, 0.0684], ["Ga", 0.0, 0.5, 0.1098], ["Ga", 0.1667, 0.8333, 0.1098], ["Ga", 0.0, 0.0, 0.1098], ["Ga", 0.1667, 0.3333, 0.1098], ["Ga", 0.3333, 0.6667, 0.1098], ["Ga", 0.3333, 0.1667, 0.1098], ["Ga", 0.5, 0.5, 0.1098], ["Ga", 0.6667, 0.8333, 0.1098], ["Ga", 0.5, 0.0, 0.1098], ["Ga", 0.6667, 0.3333, 0.1098], ["Ga", 0.8333, 0.6667, 0.1098], ["Ga", 0.8333, 0.1667, 0.1098], ["N", 0.1667, 0.6667, 0.1234], ["N", 0.3333, 1.0, 0.1234], ["N", 0.1667, 0.1667, 0.1234], ["N", 0.3333, 0.5, 0.1234], ["N", 0.5, 0.8333, 0.1234], ["N", 0.5, 0.3333, 0.1234], ["N", 0.6667, 0.6667, 0.1234], ["N", 0.8333, 1.0, 0.1234], ["N", 0.6667, 0.1667, 0.1234], ["N", 0.8333, 0.5, 0.1234], ["N", 0.0, 0.8333, 0.1234], ["N", 1.0, 0.3333, 0.1234], ["Ga", 0.1667, 0.6667, 0.1647], ["Ga", 0.3333, 1.0, 0.1647], ["Ga", 0.1667, 0.1667, 0.1647], ["Ga", 0.3333, 0.5, 0.1647], ["Ga", 0.5, 0.8333, 0.1647], ["Ga", 0.5, 0.3333, 0.1647], ["Ga", 0.6667, 0.6667, 0.1647], ["Ga", 0.8333, 1.0, 0.1647], ["Ga", 0.6667, 0.1667, 0.1647], ["Ga", 0.8333, 0.5, 0.1647], ["Ga", 0.0, 0.8333, 0.1647], ["Ga", 1.0, 0.3333, 0.1647], ["N", 0.0, 0.5, 0.1783], ["N", 0.1667, 0.8333, 0.1783], ["N", 0.0, 0.0, 0.1783], ["N", 0.1667, 0.3333, 0.1783], ["N", 0.3333, 0.6667, 0.1783], ["N", 0.3333, 0.1667, 0.1783], ["N", 0.5, 0.5, 0.1783], ["N", 0.6667, 0.8333, 0.1783], ["N", 0.5, 0.0, 0.1783], ["N", 0.6667, 0.3333, 0.1783], ["N", 0.8333, 0.6667, 0.1783], ["N", 0.8333, 0.1667, 0.1783], ["Ga", 0.0, 0.5, 0.2196], ["Ga", 0.1667, 0.8333, 0.2196], ["Ga", 0.0, 0.0, 0.2196], ["Ga", 0.1667, 0.3333, 0.2196], ["Ga", 0.3333, 0.6667, 0.2196], ["Ga", 0.3333, 0.1667, 0.2196], ["Ga", 0.5, 0.5, 0.2196], ["Ga", 0.6667, 0.8333, 0.2196], ["Ga", 0.5, 0.0, 0.2196], ["Ga", 0.6667, 0.3333, 0.2196], ["Ga", 0.8333, 0.6667, 0.2196], ["Ga", 0.8333, 0.1667, 0.2196], ["N", 0.1667, 0.6667, 0.2332], ["N", 0.3333, 1.0, 0.2332], ["N", 0.1667, 0.1667, 0.2332], ["N", 0.3333, 0.5, 0.2332], ["N", 0.5, 0.8333, 0.2332], ["N", 0.5, 0.3333, 0.2332], ["N", 0.6667, 0.6667, 0.2332], ["N", 0.8333, 1.0, 0.2332], ["N", 0.6667, 0.1667, 0.2332], ["N", 0.8333, 0.5, 0.2332], ["N", 0.0, 0.8333, 0.2332], ["N", 1.0, 0.3333, 0.2332], ["H", 0.3333, 1.0, 0.2547], ["H", 0.1667, 0.1667, 0.2547], ["H", 0.3333, 0.5, 0.2547], ["H", 0.5, 0.8333, 0.2547], ["H", 0.6667, 0.6667, 0.2547], ["H", 0.6667, 0.1667, 0.2547], ["H", 0.8333, 0.5, 0.2547], ["H", 0.0, 0.8333, 0.2547], ["H", 1.0, 0.3333, 0.2547], ["Zn", 0.3307, 0.5026, 0.6549], ["O", 0.8321, 0.3458, 0.679], ["O", 0.7929, 0.6737, 0.8461], ["Zn", 0.1795, 0.6573, 0.6432], ["Zn", 0.6949, 0.1645, 0.6517], ["O", 0.6259, 0.7271, 0.6853], ["O", 0.3485, 0.4299, 0.6941], ["O", 0.8297, 0.4779, 0.8009], ["O", 0.3515, 0.6828, 0.9605], ["O", 0.4894, 0.0012, 0.959], ["Zn", 0.1775, 0.5353, 0.8191], ["Y", 0.602, 0.9866, 0.7901], ["O", 0.5965, 0.5963, 0.7485], ["O", 0.1773, 0.6645, 0.8522], ["Y", 0.692, 0.1888, 0.8723], ["O", 0.0172, 0.0703, 0.9081], ["Y", 0.2787, 0.5429, 0.7272], ["O", 0.1833, 0.346, 0.6331], ["Y", 0.2434, 0.9765, 0.6629], ["O", 0.6884, 0.8572, 0.867], ["O", 0.1602, 0.8121, 0.631], ["O", 0.7942, 0.4014, 0.7391], ["O", 0.4999, 0.5666, 0.8887], ["Y", 0.5188, 0.8512, 0.662], ["O", 0.877, 0.7882, 0.8983], ["Y", 0.3503, 0.523, 0.932], ["O", 0.5791, 0.2263, 0.7859], ["Zn", 0.5081, 0.207, 0.8227], ["O", 0.0248, 0.3454, 0.8056], ["O", 0.6415, 0.3243, 0.9616], ["Y", 0.0169, 0.7439, 0.8711], ["O", 0.926, 0.6919, 0.7627], ["Y", 0.2024, 0.1862, 0.7114], ["O", 0.9933, 0.1799, 0.6951], ["Zn", 0.9243, 0.0614, 0.7576], ["Y", 0.009, 0.8333, 0.7275], ["O", 0.1335, 0.6539, 0.7953], ["O", 0.9669, 0.6718, 0.6959], ["O", 0.1912, 0.6839, 0.7337], ["Y", 0.3854, 0.903, 0.732], ["O", 0.9232, 0.2858, 0.8683], ["O", 0.3298, 0.8502, 0.6841], ["O", 0.8531, 0.9116, 0.729], ["Y", 0.018, 0.8823, 0.9352], ["O", 0.3844, 0.9484, 0.777], ["O", 0.0703, 0.8459, 0.8286], ["Zn", 0.6704, 0.7959, 0.7449], ["O", 0.1693, 0.3686, 0.9077], ["O", 0.3602, 0.5586, 0.8343], ["O", 0.8571, 0.1755, 0.632], ["Y", 0.0086, 0.5365, 0.7596], ["O", 0.6904, 0.8339, 0.7932], ["Y", 0.8521, 0.9619, 0.6818], ["O", 0.1716, 0.8452, 0.9601], ["O", 0.4992, 0.4868, 0.9588], ["Zn", 0.716, 0.4894, 0.8314], ["O", 0.4827, 0.9887, 0.8881], ["Zn", 0.6564, 0.1553, 0.9444], ["Zn", 0.9643, 0.6961, 0.8024], ["Y", 0.8439, 0.4839, 0.9363], ["O", 0.1843, 0.5444, 0.6782], ["O", 0.3229, 0.1457, 0.6308], ["Zn", 0.8138, 0.4894, 0.7025], ["O", 0.0074, 0.0314, 0.9634], ["Zn", 0.1197, 0.3218, 0.7725], ["Zn", 0.673, 0.6723, 0.6495], ["Y", 0.795, 0.2087, 0.7205], ["O", 0.8124, 0.6378, 0.6336], ["O", 0.3728, 0.2275, 0.9111], ["O", 0.7241, 0.1378, 0.8253], ["O", 0.6607, 0.3196, 0.6326], ["Y", 0.4512, 0.7583, 0.8661], ["O", 0.4973, 0.5097, 0.6331], ["Y", 0.0961, 0.4894, 0.8831], ["Zn", 0.5192, 0.2455, 0.7145], ["Zn", 0.3648, 0.0659, 0.8955], ["O", 0.8017, 0.1298, 0.7643], ["O", 0.9896, 0.4581, 0.9598], ["O", 0.4357, 0.3023, 0.7438], ["Zn", 0.8837, 0.9676, 0.8801], ["O", 0.312, 0.0807, 0.8178], ["Zn", 0.6935, 0.685, 0.8833], ["Y", 0.008, 0.2142, 0.9402], ["O", 0.6986, 0.0336, 0.6833], ["Y", 0.4318, 0.4189, 0.8526], ["O", 0.4652, 0.8494, 0.8242], ["O", 0.1976, 0.3462, 0.9628], ["Y", 0.3236, 0.8312, 0.9323], ["O", 0.2945, 0.4956, 0.7709], ["O", 0.624, 0.4327, 0.6918], ["O", 0.0034, 0.4952, 0.6306], ["Y", 0.4862, 0.6234, 0.7919], ["O", 0.8084, 0.1411, 0.9621], ["O", 0.5183, 0.0091, 0.6339], ["Zn", 0.138, 0.0552, 0.8349], ["O", 0.7352, 0.2766, 0.9134], ["O", 0.0585, 0.3873, 0.7377], ["Y", 0.3369, 0.1221, 0.7711], ["Y", 0.6503, 0.4404, 0.7671], ["O", 0.3108, 0.6668, 0.9036], ["O", 0.9656, 0.5667, 0.898], ["Y", 0.4836, 0.3261, 0.6545], ["Zn", 0.8365, 0.4852, 0.6473], ["O", 0.359, 0.6758, 0.6321], ["Zn", 0.5511, 0.5474, 0.7084], ["O", 0.227, 0.9902, 0.734], ["O", 0.6925, 0.8481, 0.6337], ["O", 0.4966, 0.7943, 0.7482], ["Zn", 0.4897, 0.3248, 0.9414], ["O", 0.0671, 0.9778, 0.6859], ["O", 0.948, 0.0227, 0.839], ["O", 0.2399, 0.2303, 0.8555], ["O", 0.1237, 0.1528, 0.7596], ["O", 0.5475, 0.4718, 0.809], ["Y", 0.2715, 0.8478, 0.8165], ["Zn", 0.7773, 0.8403, 0.829], ["Zn", 0.1416, 0.6791, 0.6946], ["Zn", 0.9361, 0.1923, 0.8355], ["O", 0.5988, 0.3196, 0.8543], ["O", 0.182, 0.8964, 0.9015], ["O", 0.8606, 0.6759, 0.9584], ["Zn", 0.8121, 0.2919, 0.7992], ["Y", 0.0165, 0.3301, 0.6614], ["O", 0.3654, 0.1721, 0.6868], ["Zn", 0.1973, 0.2147, 0.8947], ["O", 0.5683, 0.1118, 0.7247]]}, "structure_after_r2scan": {"lattice_angstrom": [[9.567, 5.524, 0.0], [-9.567, 5.524, 0.0], [0.0, 0.0, 47.298]], "sites_fractional": [["Ga", 0.0009, 0.4989, 0.5918], ["Ga", 0.1682, 0.8312, 0.5927], ["Ga", 0.0007, 0.0, 0.5861], ["Ga", 0.1689, 0.3368, 0.5951], ["Ga", 0.3397, 0.6679, 0.5931], ["Ga", 0.3302, 0.1599, 0.5924], ["Ga", 0.4985, 0.5018, 0.5938], ["Ga", 0.6704, 0.8365, 0.5961], ["Ga", 0.5022, 0.0012, 0.5947], ["Ga", 0.6663, 0.3296, 0.5926], ["Ga", 0.8288, 0.6621, 0.5954], ["Ga", 0.8379, 0.1692, 0.5945], ["N", 0.1704, 0.6657, 0.5793], ["N", 0.3348, 0.9969, 0.5791], ["N", 0.1669, 0.1689, 0.5795], ["N", 0.3339, 0.4997, 0.5795], ["N", 0.5054, 0.8359, 0.5804], ["N", 0.4986, 0.3329, 0.5804], ["N", 0.6667, 0.6684, 0.5807], ["N", 0.8337, 0.0005, 0.5798], ["N", 0.6697, 0.1655, 0.5797], ["N", 0.8326, 0.4997, 0.5797], ["N", 0.9973, 0.8297, 0.5802], ["N", 0.0026, 0.3328, 0.5794], ["Ga", 0.1677, 0.6662, 0.5384], ["Ga", 0.3344, 0.9994, 0.5384], ["Ga", 0.1685, 0.1694, 0.5378], ["Ga", 0.3334, 0.5001, 0.5386], ["Ga", 0.5009, 0.834, 0.5391], ["Ga", 0.5003, 0.3341, 0.5388], ["Ga", 0.6666, 0.6673, 0.5393], ["Ga", 0.8308, 0.9999, 0.5381], ["Ga", 0.6668, 0.1661, 0.5387], ["Ga", 0.833, 0.5, 0.5386], ["Ga", 0.9992, 0.8306, 0.538], ["Ga", 0.0005, 0.333, 0.5386], ["N", 0.0, 0.5, 0.5248], ["N", 0.1667, 0.8333, 0.5248], ["N", 0.0, 0.0, 0.5248], ["N", 0.1667, 0.3333, 0.5248], ["N", 0.3333, 0.6667, 0.5248], ["N", 0.3333, 0.1667, 0.5248], ["N", 0.5, 0.5, 0.5248], ["N", 0.6667, 0.8333, 0.5248], ["N", 0.5, 0.0, 0.5248], ["N", 0.6667, 0.3333, 0.5248], ["N", 0.8333, 0.6667, 0.5248], ["N", 0.8333, 0.1667, 0.5248], ["Ga", 0.0, 0.5, 0.4834], ["Ga", 0.1667, 0.8333, 0.4834], ["Ga", 0.0, 0.0, 0.4834], ["Ga", 0.1667, 0.3333, 0.4834], ["Ga", 0.3333, 0.6667, 0.4834], ["Ga", 0.3333, 0.1667, 0.4834], ["Ga", 0.5, 0.5, 0.4834], ["Ga", 0.6667, 0.8333, 0.4834], ["Ga", 0.5, 0.0, 0.4834], ["Ga", 0.6667, 0.3333, 0.4834], ["Ga", 0.8333, 0.6667, 0.4834], ["Ga", 0.8333, 0.1667, 0.4834], ["N", 0.1667, 0.6667, 0.4699], ["N", 0.3333, 1.0, 0.4699], ["N", 0.1667, 0.1667, 0.4699], ["N", 0.3333, 0.5, 0.4699], ["N", 0.5, 0.8333, 0.4699], ["N", 0.5, 0.3333, 0.4699], ["N", 0.6667, 0.6667, 0.4699], ["N", 0.8333, 1.0, 0.4699], ["N", 0.6667, 0.1667, 0.4699], ["N", 0.8333, 0.5, 0.4699], ["N", 0.0, 0.8333, 0.4699], ["N", 1.0, 0.3333, 0.4699], ["Ga", 0.1667, 0.6667, 0.4285], ["Ga", 0.3333, 1.0, 0.4285], ["Ga", 0.1667, 0.1667, 0.4285], ["Ga", 0.3333, 0.5, 0.4285], ["Ga", 0.5, 0.8333, 0.4285], ["Ga", 0.5, 0.3333, 0.4285], ["Ga", 0.6667, 0.6667, 0.4285], ["Ga", 0.8333, 1.0, 0.4285], ["Ga", 0.6667, 0.1667, 0.4285], ["Ga", 0.8333, 0.5, 0.4285], ["Ga", 0.0, 0.8333, 0.4285], ["Ga", 1.0, 0.3333, 0.4285], ["N", 0.0, 0.5, 0.4149], ["N", 0.1667, 0.8333, 0.4149], ["N", 0.0, 0.0, 0.4149], ["N", 0.1667, 0.3333, 0.4149], ["N", 0.3333, 0.6667, 0.4149], ["N", 0.3333, 0.1667, 0.4149], ["N", 0.5, 0.5, 0.4149], ["N", 0.6667, 0.8333, 0.4149], ["N", 0.5, 0.0, 0.4149], ["N", 0.6667, 0.3333, 0.4149], ["N", 0.8333, 0.6667, 0.4149], ["N", 0.8333, 0.1667, 0.4149], ["Ga", 0.0, 0.5, 0.3736], ["Ga", 0.1667, 0.8333, 0.3736], ["Ga", 0.0, 0.0, 0.3736], ["Ga", 0.1667, 0.3333, 0.3736], ["Ga", 0.3333, 0.6667, 0.3736], ["Ga", 0.3333, 0.1667, 0.3736], ["Ga", 0.5, 0.5, 0.3736], ["Ga", 0.6667, 0.8333, 0.3736], ["Ga", 0.5, 0.0, 0.3736], ["Ga", 0.6667, 0.3333, 0.3736], ["Ga", 0.8333, 0.6667, 0.3736], ["Ga", 0.8333, 0.1667, 0.3736], ["N", 0.1667, 0.6667, 0.36], ["N", 0.3333, 1.0, 0.36], ["N", 0.1667, 0.1667, 0.36], ["N", 0.3333, 0.5, 0.36], ["N", 0.5, 0.8333, 0.36], ["N", 0.5, 0.3333, 0.36], ["N", 0.6667, 0.6667, 0.36], ["N", 0.8333, 1.0, 0.36], ["N", 0.6667, 0.1667, 0.36], ["N", 0.8333, 0.5, 0.36], ["N", 0.0, 0.8333, 0.36], ["N", 1.0, 0.3333, 0.36], ["H", 0.3333, 1.0, 0.3385], ["H", 0.1667, 0.1667, 0.3385], ["H", 0.3333, 0.5, 0.3385], ["H", 0.5, 0.8333, 0.3385], ["H", 0.6667, 0.6667, 0.3385], ["H", 0.6667, 0.1667, 0.3385], ["H", 0.8333, 0.5, 0.3385], ["H", 0.0, 0.8333, 0.3385], ["H", 1.0, 0.3333, 0.3385], ["Ga", 0.0012, 0.4945, 0.998], ["Ga", 0.1627, 0.8321, 0.9987], ["Ga", 0.0008, 0.0055, 0.0005], ["Ga", 0.1726, 0.3391, 0.9991], ["Ga", 0.3319, 0.6685, 0.9981], ["Ga", 0.3322, 0.1659, 0.0069], ["Ga", 0.4986, 0.5032, 0.9979], ["Ga", 0.6675, 0.8356, 0.0064], ["Ga", 0.5007, 0.0035, 0.9977], ["Ga", 0.6673, 0.3369, 0.9994], ["Ga", 0.8396, 0.6701, 0.9964], ["Ga", 0.8299, 0.1653, 0.001], ["N", 0.1647, 0.666, 0.0126], ["N", 0.3331, 0.9985, 0.0134], ["N", 0.169, 0.1712, 0.0146], ["N", 0.3373, 0.5064, 0.0135], ["N", 0.5, 0.8372, 0.013], ["N", 0.4998, 0.3366, 0.0132], ["N", 0.6696, 0.6673, 0.012], ["N", 0.833, 0.0007, 0.0152], ["N", 0.663, 0.1689, 0.0135], ["N", 0.8352, 0.5022, 0.0123], ["N", 0.9996, 0.8365, 0.0132], ["N", 0.0012, 0.3301, 0.0138], ["Ga", 0.1658, 0.6658, 0.0538], ["Ga", 0.3331, 0.9977, 0.0551], ["Ga", 0.1655, 0.1678, 0.0556], ["Ga", 0.3337, 0.501, 0.0542], ["Ga", 0.498, 0.8336, 0.0549], ["Ga", 0.5018, 0.3354, 0.0551], ["Ga", 0.6678, 0.6651, 0.0545], ["Ga", 0.8346, 0.0015, 0.056], ["Ga", 0.6659, 0.167, 0.0544], ["Ga", 0.8347, 0.5009, 0.0537], ["Ga", 0.9996, 0.8331, 0.0541], ["Ga", 0.0006, 0.3337, 0.0545], ["N", 0.0, 0.5, 0.0684], ["N", 0.1667, 0.8333, 0.0684], ["N", 0.0, 0.0, 0.0684], ["N", 0.1667, 0.3333, 0.0684], ["N", 0.3333, 0.6667, 0.0684], ["N", 0.3333, 0.1667, 0.0684], ["N", 0.5, 0.5, 0.0684], ["N", 0.6667, 0.8333, 0.0684], ["N", 0.5, 0.0, 0.0684], ["N", 0.6667, 0.3333, 0.0684], ["N", 0.8333, 0.6667, 0.0684], ["N", 0.8333, 0.1667, 0.0684], ["Ga", 0.0, 0.5, 0.1098], ["Ga", 0.1667, 0.8333, 0.1098], ["Ga", 0.0, 0.0, 0.1098], ["Ga", 0.1667, 0.3333, 0.1098], ["Ga", 0.3333, 0.6667, 0.1098], ["Ga", 0.3333, 0.1667, 0.1098], ["Ga", 0.5, 0.5, 0.1098], ["Ga", 0.6667, 0.8333, 0.1098], ["Ga", 0.5, 0.0, 0.1098], ["Ga", 0.6667, 0.3333, 0.1098], ["Ga", 0.8333, 0.6667, 0.1098], ["Ga", 0.8333, 0.1667, 0.1098], ["N", 0.1667, 0.6667, 0.1234], ["N", 0.3333, 1.0, 0.1234], ["N", 0.1667, 0.1667, 0.1234], ["N", 0.3333, 0.5, 0.1234], ["N", 0.5, 0.8333, 0.1234], ["N", 0.5, 0.3333, 0.1234], ["N", 0.6667, 0.6667, 0.1234], ["N", 0.8333, 1.0, 0.1234], ["N", 0.6667, 0.1667, 0.1234], ["N", 0.8333, 0.5, 0.1234], ["N", 0.0, 0.8333, 0.1234], ["N", 1.0, 0.3333, 0.1234], ["Ga", 0.1667, 0.6667, 0.1647], ["Ga", 0.3333, 1.0, 0.1647], ["Ga", 0.1667, 0.1667, 0.1647], ["Ga", 0.3333, 0.5, 0.1647], ["Ga", 0.5, 0.8333, 0.1647], ["Ga", 0.5, 0.3333, 0.1647], ["Ga", 0.6667, 0.6667, 0.1647], ["Ga", 0.8333, 1.0, 0.1647], ["Ga", 0.6667, 0.1667, 0.1647], ["Ga", 0.8333, 0.5, 0.1647], ["Ga", 0.0, 0.8333, 0.1647], ["Ga", 1.0, 0.3333, 0.1647], ["N", 0.0, 0.5, 0.1783], ["N", 0.1667, 0.8333, 0.1783], ["N", 0.0, 0.0, 0.1783], ["N", 0.1667, 0.3333, 0.1783], ["N", 0.3333, 0.6667, 0.1783], ["N", 0.3333, 0.1667, 0.1783], ["N", 0.5, 0.5, 0.1783], ["N", 0.6667, 0.8333, 0.1783], ["N", 0.5, 0.0, 0.1783], ["N", 0.6667, 0.3333, 0.1783], ["N", 0.8333, 0.6667, 0.1783], ["N", 0.8333, 0.1667, 0.1783], ["Ga", 0.0, 0.5, 0.2196], ["Ga", 0.1667, 0.8333, 0.2196], ["Ga", 0.0, 0.0, 0.2196], ["Ga", 0.1667, 0.3333, 0.2196], ["Ga", 0.3333, 0.6667, 0.2196], ["Ga", 0.3333, 0.1667, 0.2196], ["Ga", 0.5, 0.5, 0.2196], ["Ga", 0.6667, 0.8333, 0.2196], ["Ga", 0.5, 0.0, 0.2196], ["Ga", 0.6667, 0.3333, 0.2196], ["Ga", 0.8333, 0.6667, 0.2196], ["Ga", 0.8333, 0.1667, 0.2196], ["N", 0.1667, 0.6667, 0.2332], ["N", 0.3333, 1.0, 0.2332], ["N", 0.1667, 0.1667, 0.2332], ["N", 0.3333, 0.5, 0.2332], ["N", 0.5, 0.8333, 0.2332], ["N", 0.5, 0.3333, 0.2332], ["N", 0.6667, 0.6667, 0.2332], ["N", 0.8333, 1.0, 0.2332], ["N", 0.6667, 0.1667, 0.2332], ["N", 0.8333, 0.5, 0.2332], ["N", 0.0, 0.8333, 0.2332], ["N", 1.0, 0.3333, 0.2332], ["H", 0.3333, 1.0, 0.2547], ["H", 0.1667, 0.1667, 0.2547], ["H", 0.3333, 0.5, 0.2547], ["H", 0.5, 0.8333, 0.2547], ["H", 0.6667, 0.6667, 0.2547], ["H", 0.6667, 0.1667, 0.2547], ["H", 0.8333, 0.5, 0.2547], ["H", 0.0, 0.8333, 0.2547], ["H", 1.0, 0.3333, 0.2547], ["Zn", 0.3248, 0.5028, 0.6565], ["O", 0.8246, 0.3544, 0.6788], ["O", 0.7916, 0.6931, 0.84], ["Zn", 0.177, 0.6639, 0.6446], ["Zn", 0.6893, 0.1645, 0.6519], ["O", 0.5845, 0.708, 0.6858], ["O", 0.3157, 0.4234, 0.6966], ["O", 0.8013, 0.4786, 0.7997], ["O", 0.3442, 0.6869, 0.96], ["O", 0.4894, 0.0083, 0.9588], ["Zn", 0.1707, 0.485, 0.8079], ["Y", 0.5918, 0.008, 0.7881], ["O", 0.5801, 0.5939, 0.7483], ["O", 0.2197, 0.7341, 0.8562], ["Y", 0.6983, 0.2222, 0.8722], ["O", 0.0028, 0.0815, 0.9088], ["Y", 0.2506, 0.5415, 0.7292], ["O", 0.1767, 0.3498, 0.6335], ["Y", 0.2263, 0.9758, 0.6635], ["O", 0.6836, 0.8638, 0.866], ["O", 0.1544, 0.8144, 0.6308], ["O", 0.7669, 0.4063, 0.7396], ["O", 0.5046, 0.5438, 0.8891], ["Y", 0.5051, 0.8492, 0.6628], ["O", 0.8742, 0.7902, 0.8968], ["Y", 0.353, 0.5327, 0.9306], ["O", 0.5435, 0.2182, 0.7845], ["Zn", 0.5026, 0.1918, 0.8242], ["O", 0.9882, 0.3054, 0.8014], ["O", 0.652, 0.3353, 0.9601], ["Y", 0.034, 0.758, 0.872], ["O", 0.9344, 0.7258, 0.7659], ["Y", 0.1878, 0.1863, 0.7116], ["O", 0.9834, 0.1882, 0.6944], ["Zn", 0.866, 0.0008, 0.7632], ["Y", 0.9932, 0.8436, 0.7274], ["O", 0.1096, 0.6135, 0.7981], ["O", 0.9464, 0.6744, 0.6973], ["O", 0.1672, 0.6859, 0.7349], ["Y", 0.3678, 0.9004, 0.7302], ["O", 0.9214, 0.3293, 0.8575], ["O", 0.3119, 0.8461, 0.683], ["O", 0.8252, 0.9005, 0.7243], ["Y", 0.0133, 0.8904, 0.9352], ["O", 0.3696, 0.94, 0.7751], ["O", 0.0686, 0.8444, 0.8283], ["Zn", 0.6349, 0.7805, 0.7324], ["O", 0.1694, 0.3806, 0.9048], ["O", 0.2693, 0.4908, 0.8418], ["O", 0.8541, 0.1723, 0.633], ["Y", 0.9778, 0.5474, 0.7615], ["O", 0.711, 0.8645, 0.7897], ["Y", 0.8482, 0.9784, 0.6791], ["O", 0.1656, 0.8476, 0.9606], ["O", 0.4973, 0.4974, 0.9594], ["Zn", 0.6895, 0.499, 0.8305], ["O", 0.4867, 0.022, 0.8826], ["Zn", 0.6598, 0.161, 0.9446], ["Zn", 0.9115, 0.7189, 0.8054], ["Y", 0.859, 0.494, 0.9342], ["O", 0.1734, 0.5508, 0.6792], ["O", 0.312, 0.1403, 0.6302], ["Zn", 0.7921, 0.4912, 0.7029], ["O", 0.0034, 0.0377, 0.9633], ["Zn", 0.0596, 0.2809, 0.7657], ["Zn", 0.6595, 0.6666, 0.6516], ["Y", 0.7843, 0.2144, 0.7208], ["O", 0.8013, 0.6355, 0.6341], ["O", 0.3551, 0.211, 0.9197], ["O", 0.6782, 0.1414, 0.826], ["O", 0.6593, 0.3176, 0.6319], ["Y", 0.4527, 0.8169, 0.8652], ["O", 0.4883, 0.5037, 0.6336], ["Y", 0.1284, 0.5116, 0.8751], ["Zn", 0.4988, 0.239, 0.7146], ["Zn", 0.3472, 0.083, 0.8895], ["O", 0.7757, 0.1117, 0.7602], ["O", 0.9874, 0.4557, 0.9604], ["O", 0.405, 0.2933, 0.7429], ["Zn", 0.8788, 0.9671, 0.8806], ["O", 0.3054, 0.0721, 0.8173], ["Zn", 0.6872, 0.6878, 0.8815], ["Y", 0.9937, 0.2336, 0.939], ["O", 0.6841, 0.0349, 0.6832], ["Y", 0.4064, 0.4091, 0.8531], ["O", 0.4553, 0.8107, 0.8163], ["O", 0.1901, 0.3526, 0.9612], ["Y", 0.3199, 0.8426, 0.9326], ["O", 0.2731, 0.4845, 0.7729], ["O", 0.6025, 0.4282, 0.6913], ["O", 0.9999, 0.5013, 0.6306], ["Y", 0.4838, 0.6488, 0.7873], ["O", 0.8015, 0.1341, 0.9636], ["O", 0.5154, 0.0082, 0.6333], ["Zn", 0.1397, 0.0462, 0.837], ["O", 0.7786, 0.2744, 0.9147], ["O", 0.0254, 0.3916, 0.7383], ["Y", 0.3147, 0.11, 0.7712], ["Y", 0.6146, 0.4266, 0.768], ["O", 0.3397, 0.6924, 0.9026], ["O", 0.9829, 0.5726, 0.896], ["Y", 0.4794, 0.3182, 0.6529], ["Zn", 0.8318, 0.4879, 0.6479], ["O", 0.3525, 0.6741, 0.6326], ["Zn", 0.5124, 0.5205, 0.7098], ["O", 0.2174, 0.9895, 0.7314], ["O", 0.6898, 0.8471, 0.6352], ["O", 0.4587, 0.762, 0.7435], ["Zn", 0.4899, 0.3343, 0.9437], ["O", 0.0535, 0.9839, 0.6848], ["O", 0.9545, 0.0333, 0.8403], ["O", 0.265, 0.1854, 0.8651], ["O", 0.0767, 0.1178, 0.7568], ["O", 0.5248, 0.49, 0.8098], ["Y", 0.2468, 0.8177, 0.8127], ["Zn", 0.7671, 0.8597, 0.8281], ["Zn", 0.1177, 0.6758, 0.6956], ["Zn", 0.9488, 0.2, 0.8366], ["O", 0.5894, 0.3321, 0.8538], ["O", 0.1811, 0.906, 0.9034], ["O", 0.863, 0.6777, 0.958], ["Zn", 0.8183, 0.3188, 0.8086], ["Y", 0.0115, 0.3394, 0.6618], ["O", 0.3519, 0.1744, 0.6855], ["Zn", 0.1975, 0.2171, 0.9009], ["O", 0.5528, 0.1093, 0.7247]]}, "definitions": "The barrier for holes is the channel's valence edge less the insulator's, and that for electrons is the insulator's conduction edge less the channel's. By our own rule, the glass's valence edge passes over one filled level for every 20 anions, which in oxides usually puts it 0.2 to 0.7 eV under the highest, and with nitrogen can put it further. Its conduction edge passes over up to as many empty levels that are spread over fewer than ten atoms.", "run_times": ["r²SCAN and HSE06 on the channel's crystal (4 atoms): 11 s on 16 vCPUs (Intel Xeon).", "melt, quench and vibrations of the glass with PET-MAD, 6 runs (117 atoms): 1,657 to 2,624 s each on 4 vCPUs (AMD EPYC).", "r²SCAN relaxation of the glass in the DFT code, 6 runs (117 atoms): 136 to 1,255 s each on 16 vCPUs (AMD EPYC, Intel Xeon).", "levels of the glass in the DFT code, once with HSE06 and twice with dielectric-dependent PBE0, 6 runs (117 atoms): 314 to 1,320 s each on 16 vCPUs (AMD EPYC, Intel Xeon).", "melt and quench of the insulator on the channel with PET-MAD, 10 runs (294 atoms): 1,247 to 6,400 s each on 16 vCPUs (AMD EPYC, Intel Xeon).", "r²SCAN relaxation of the stack in the DFT code, 10 runs (384 atoms): 388 to 863 s each on 16 vCPUs (Intel Xeon)."]}